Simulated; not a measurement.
{"formula": "PrCd2", "space_group": "P6/mmm", "property": "pair of antisites", "of": {"defect": "Cd and Pr on each other's sites", "charge": 0}, "method": {"name": "r²SCAN supercell, relaxed in a fixed cell", "program": "our DFT code", "known_error": "It wasn't checked against measurement; in our tests larger cells changed it by up to 0.52 eV, and may change it by more where the two atoms aren't neighbours or leave their sites."}, "notes": ["Two nearby atoms of unlike elements, from among Cd and Pr, were exchanged in a supercell of 48 atoms that repeats every 10.1 Å, and all atoms were relaxed in the fixed cell.", "The remaining notes are on the crystal's structure and ground state.", "A measured crystal that otherwise matches it is reported with a distortion to a lower symmetry, which the calculated one lacks.", "Pr is calculated as trivalent, with its 4f electrons held in the core, so their moment and levels are left out. Its PAW file is pslibrary's, regenerated with an added f projector that was set by agreement with VASP."], "values": {"energy_to_exchange_two_nearby_atoms_eV": 1.74}, "structure": {"cell": {"a": 5.037, "c": 3.561}, "sites": [["Pr", "1a", 0, 0, 0], ["Cd", "2d", "1/3", "2/3", 0.5]], "relaxed_in": "r²SCAN", "starting_structure": "a measured one from the Crystallography Open Database"}, "ground_state": {"method": "r²SCAN", "program": "our DFT code", "energy_above_hull_meV_per_atom": 0, "magnetic_order_without_4f_moments": "none"}, "notes_on_the_results": {"notes": ["The pair is Cd–Pr (3.41 Å), whose exchange takes 1.74 eV.", "The mean distance to the atoms that were nearest to each site goes from 2.91 to 3.15 Å with Pr on Cd's site (3 Cd, which end at 3.08 to 3.30 Å) and from 3.43 to 3.48 Å with Cd on Pr's site (3 Pr and 11 Cd, which end at 2.99 to 4.29 Å). Those atoms are each site's nearest before the swap, and needn't be so afterwards. The distances that shorten by 0.4 Å or more, to under 3.6 Å, are 1 Cd–Pr from 3.56 to 3.13 Å, 2 Cd–Pr from 4.60 to 3.59 Å, 1 Cd–Cd from 3.41 to 2.99 Å and 1 Cd–Cd from 3.56 to 3.09 Å. In all, 1 Cd and 1 Pr move by 0.7 to 1.0 Å.", "A learned potential (PET-OMat) gave DFT its first guess, and found no other low minimum by pushing the atoms around this pair, leaving aside any in which it goes back.", "The remaining notes are on the crystal's structure and ground state.", "The crystal's relaxation began in space group P-3m1 with 3 atoms in the primitive cell, and ended within 0.03 Å of the higher symmetry of space group P6/mmm.", "An estimate puts this formula's other structure higher. It rests on a stored DFT result in VASP's r²SCAN, shifted by a fit to the scale of our DFT code's r²SCAN. Only the shift depends on a structure that a learned potential relaxed."]}, "run_times": {"this_property": ["The learned potential PET-OMat, relaxations of a supercell with an antisite pair (48 atoms, 1 defect position): 25 s on 16 vCPUs (Intel Xeon).", "Our DFT code, r²SCAN relaxation in a fixed cell, 2 runs (48 atoms, 18 k-points): 58 s (4 steps) and 81 s (5 steps) on 16 vCPUs (AMD EPYC).", "Our DFT code, r²SCAN single point, 2 runs (3 atoms): 5 s (288 k-points) and 14 s (2,304 k-points) on 4 vCPUs (AMD EPYC).", "Our DFT code, r²SCAN single point (48 atoms, 144 k-points): 3.0 min on 16 vCPUs (AMD EPYC).", "Together these used 94 vCPU-minutes.", "Its runs, timed or not, include those on the perfect crystal."]}}